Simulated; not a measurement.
{"formula": "CdSc2S4", "space_group": "Fd-3m", "property": "relaxed structure and ground state", "method": {"name": "PBE", "program": "dft", "in_general": "The crystal is relaxed with density functional theory in a plane-wave PAW code, using PBE, a GGA functional, with spin. DFT starts from a learned potential's guess (PET-MAD or PET-OMat) where that lies near the starting structure, and from the starting structure too where the guess goes far. A few collinear magnetic orders are tried wherever a moment survives, and the relaxation keeps the starting symmetry unless such an order lowers it. All this is at 0 K, for perfectly ordered crystals, without zero-point energy, spin–orbit coupling, a Hubbard U or long-range dispersion forces."}, "values": {"volume_Å3_per_atom": 22.61, "density_g_per_cm3": 3.47, "formation_energy_eV_per_atom": -1.583, "band_gap_eV": 0.96, "least_direct_gap_eV": 0.96, "magnetic_order": "none"}, "structure": {"origin_choice": 2, "cell": {"a": 10.819}, "sites": [["Cd", "8a", 0.125, 0.125, 0.125], ["Sc", "16d", 0.5, 0.5, 0.5], ["S", "32e", 0.2607, 0.2607, 0.2607]], "relaxed_in": "PBE", "starting_structure": "a calculated one from the Materials Project", "before_relaxation": {"space_group": "Fd-3m", "origin_choice": 2, "cell": {"a": 10.79}, "sites": [["Cd", "8a", 0.125, 0.125, 0.125], ["Sc", "16d", 0.5, 0.5, 0.5], ["S", "32e", 0.2603, 0.2603, 0.2603]]}}, "notes_on_the_results": {"notes": ["Relaxed CdSc₂S₄: space group Fd-3m, 14 atoms in the primitive cell, 22.61 Å³ per atom, 3.47 g/cm³", "Neighbours: Cd has 4 S at 2.54 Å [CdS₄ tetrahedron]. Sc has 6 S at 2.59 Å [ScS₆ octahedron, angles 85 to 95°]. S has 1 Cd at 2.54 Å and 3 Sc at 2.59 Å. The shortest Sc–Sc distance is 3.83 Å.", "Formation energy: −1.583 eV per atom, from hcp Cd (space group P6_3/mmc), hcp Sc (space group P6_3/mmc) and orthorhombic S₈ (space group Fddd).", "Magnetism: no moments survive from a start with parallel spins.", "Band gap (PBE): 0.96 eV, direct, at Γ."]}, "run_times": {"this_calculation": ["PBE single point, 3 runs (14 atoms): from 8 s (3×3×3 k-mesh, spin-polarised) to 11 s (5×5×5 k-mesh) on 4 vCPUs (AMD EPYC), summing to 30 s.", "PBE relaxation (14 atoms, 4×4×4 k-mesh, 5 steps): 14 s on 4 vCPUs (AMD EPYC).", "PBE single point with band energies, 2 runs (14 atoms, 4×4×4 k-mesh): 5 s (bands at 2 k-points) and 10 s (bands at 32 k-points) on 4 vCPUs (AMD EPYC).", "Together these used 3.9 vCPU-minutes."]}}